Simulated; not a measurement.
{"formula": "SrLaAuTe3", "space_group": "Cmcm", "property": "refractive index and optical absorption", "method": {"name": "r²SCAN+rVV10 by independent particles, moved to HSE06's gap, without excitons, local fields, phonons or spin–orbit coupling", "program": "dft", "known_error": "In our tests on 54 crystals with direct gaps over 1.2 eV, it missed the refractive index measured below the gap by 3% on average, while Abbe numbers were about a quarter too high, and absorption near the edge was often only half the measured."}, "notes": ["If p, d or f levels of Au and Te form a band edge, spin–orbit coupling mixes them, which can brighten a weak or forbidden transition, though not one that parity forbids, and can shrink the spread between polarisations. r²SCAN+rVV10 misplaces the f levels of La, so the transitions from or to them are unreliable.", "The onsets share the error of HSE06's gap. In our tests on 150 semiconductors to which it gave 1 to 4 eV, HSE06 missed the measured gap by 0.3 eV on average, and was up to about 1 eV too narrow in ionic ones.", "The remaining notes are on the crystal's structure and ground state.", "Without spin–orbit coupling, a narrow gap in r²SCAN+rVV10 of a compound of Sb, Te, Hg or Tl can be too wide as well as too narrow.", "With spin–orbit coupling a gap in r²SCAN+rVV10 is usually too narrow, so it needn't be nearer the real one than the gap without."], "caution": "Some of these results are doubtful; see the notes after them.", "values": {"refractive_index_at_long_wavelengths": 2.97, "electronic_permittivity": 8.82, "refractive_index_at_589_nm": 3.56, "refractive_index_at_589_nm_by_polarisation": {"along a": 3.59, "along b": 3.56, "along c": 3.54}, "birefringence_at_long_wavelengths": 0.024, "birefringence_at_589_nm": 0.053, "abbe_number": null, "onset_of_direct_absorption_at_1_per_μm_eV": 1.84, "onset_above_band_gap_eV": 0.42, "onset_of_direct_absorption_at_10_per_μm_eV": 2.41, "direct_absorption_at_589_nm_per_μm": 3.8, "efficiency_of_an_ideal_solar_cell_0.5_μm_thick_by_direct_absorption_percent": 20.3}, "structure": {"cell": {"a": 4.455, "b": 14.752, "c": 11.721}, "sites": [["Sr", "4c", 0, 0.2403, 0.25], ["La", "4a", 0, 0, 0], ["Au", "4c", 0, 0.5307, 0.25], ["Te", "4c", 0, 0.9113, 0.25], ["Te", "8f", 0, 0.3514, 0.5661]], "relaxed_in": "r²SCAN+rVV10", "starting_structure": "a calculated one from the Alexandria database"}, "ground_state": {"method": "r²SCAN+rVV10", "program": "dft", "energy_above_hull_meV_per_atom": 45, "magnetic_order": "none"}, "notes_on_the_results": {"notes": ["Every transition is moved up by 0.29 eV, which makes the least direct gap 1.62 eV, as in HSE06. The band gap in HSE06 is 1.42 eV, and without phonons nothing is absorbed between the two.", "The transition across r²SCAN+rVV10's least direct gap, at Γ, is weak: its Kane energy 2|p|²/m is 0.03 eV, as a mean over polarisations (0.10 along a, 0.00 along b and 0.00 along c). The first transition at that point whose mean Kane energy is 1 eV or more lies 0.21 eV higher.", "Some polarisation reaches 1 per μm at 1.83 eV, and at 2.07 eV all of them do, a spread of 0.25 eV. By axis, it is first reached at 1.94 eV along a, 1.83 eV along b and 2.07 eV along c.", "Up to 9 eV, the mean ε₂, smoothed by 0.1 eV, has a peak of 15 at 3.3 eV.", "Light of 589 nm lies above the direct gap, so the index there is the real part of a complex one, which we haven't tested and which can change fast with the wavelength. The mean index rises by 0.3619 from 656 to 486 nm, for an Abbe number of 7.1, which doesn't count, since the crystal absorbs at or near those wavelengths.", "Sunlight (AM1.5G) offers 32.0 mA/cm² above the band gap of 1.42 eV, of which a film 500 nm thick on a mirror, with no reflection at its front, absorbs 19.8 by direct transitions. With only the radiative loss of a perfect absorber with that gap, a film's efficiency would be 20.3%.", "Spin–orbit coupling, which is left out, narrows the least direct gap by 0.22 eV, and may move the onsets by as much. The absorption at 589 nm could then be much stronger."]}, "run_times": {"this_property": ["HSE06 single point with band energies (12 atoms, 48 k-points, bands at 2 k-points): 26 s on 32 vCPUs (AMD EPYC).", "r²SCAN+rVV10 single point with independent-particle optics (12 atoms, 81 k-points, 189 bands, k·p interpolation between the k-points): 2.4 min on 4 vCPUs (AMD EPYC).", "r²SCAN+rVV10 single point with independent-particle optics (12 atoms, 81 k-points, 1 k-point for the optics, 54 empty bands): 50 s on 4 vCPUs (AMD EPYC).", "Together these used 27 vCPU-minutes."]}}